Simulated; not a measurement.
{"formula": "Ti5Nb5P6", "space_group": "Amm2", "property": "relaxed structure and formation energy", "method": {"name": "r²SCAN", "program": "dft", "known_error": "On compounds other than oxides and halides in our tests, it missed measured formation enthalpies by 0.06 eV per atom and volumes by 1.6% on average. Its competing phases and elements may have used any of our builds. Put on one zero, their energies agreed within 0.13 meV per atom in nine of ten, but about one magnetic run in fifty ended in another state."}, "notes": ["A learned potential took the relaxation's first steps, and DFT finished it. No distortion of lower symmetry was looked for, except any that an order of spins or orbitals brings, so the crystal may be unstable against one.", "The hull is built from a list of measured and predicted phases of these elements, in the same method. Most of those were relaxed by a learned potential and then loosely by DFT, which in a few left the potential's cell as it was.", "In our tests the cohesive energies of 22 transition metals missed by 0.4 eV per atom on average, and a compound carries its elements' errors in proportion.", "The states at the Fermi level are averaged over about 0.1 eV.", "A label such as Ti1 counts that element's sites, in the structure's order.", "The formation energy is relative to ω-Ti (lower in r²SCAN than its usual form), bcc Nb and black P (measured enthalpies usually start from red P or else from white P, which lies higher).", "Our list of phases has no other structure of this formula, so none was compared."], "values": {"formation_energy_eV_per_atom": -1.068, "energy_above_hull_meV_per_atom": 59, "cohesive_energy_eV_per_atom": 5.81, "band_gap_eV": 0.0, "states_at_fermi_level_per_eV_per_atom": 0.59, "unenhanced_sommerfeld_coefficient_mJ_per_K2_per_mol_of_atoms": 1.39, "density_g_per_cm3": 6.26, "volume_Å3_per_atom": 14.74, "magnetic_order": "none", "dimensions_of_bonding": 3, "is_polar": true, "nearest_neighbours_Å": {"Ti–P": 2.49, "Nb–P": 2.51, "Ti–Ti": 2.54}, "neighbours": {"Ti1": "5 P (2 at 2.49, 1 at 2.58 and 2 at 2.74 Å), 4 Ti at 3.06 Å and 6 Nb (4 at 3.15 and 2 at 3.21 Å)", "Ti2": "3 Ti (1 at 2.54, 1 at 2.56 and 1 at 3.06 Å), 6 P (2 at 2.58, 3 at 2.59 and 1 at 2.61 Å) and 5 Nb (2 at 3.04 and 3 at 3.05 Å) [TiP₆ octahedron, angles 71 to 99°]", "Nb1": "5 P (2 at 2.52, 1 at 2.58 and 2 at 2.74 Å), 4 Ti at 3.05 Å and 6 Nb (4 at 3.16 and 2 at 3.24 Å)", "Nb2": "5 P at 2.51 to 2.74 Å, 5 Ti (2 at 3.04, 2 at 3.05 and 1 at 3.21 Å) and 5 Nb (4 at 3.16 and 1 at 3.24 Å)", "Nb3": "5 P at 2.51 to 2.73 Å, 6 Ti (2 at 3.04, 2 at 3.05 and 2 at 3.15 Å) and 4 Nb (2 at 3.16, 1 at 3.23 and 1 at 3.24 Å)", "P1 and P3": "4 Nb at 2.51 to 2.74 Å and 5 Ti at 2.49 to 2.61 Å", "P2": "3 Nb (2 at 2.51 and 1 at 2.58 Å) and 6 Ti (4 at 2.59 and 2 at 2.74 Å)", "P4": "5 Nb (2 at 2.52, 1 at 2.58 and 2 at 2.74 Å) and 4 Ti at 2.59 Å"}, "lowest_mixture_of_other_formulas": [{"formula": "TiNbP", "space_group": "Pnma", "share_of_atoms": 0.656, "formation_energy_eV_per_atom": -1.097, "structure_is_by_analogy": true}, {"formula": "NbP", "space_group": "I4_1md", "share_of_atoms": 0.188, "formation_energy_eV_per_atom": -1.107, "structure_is_from": "the Materials Project"}, {"formula": "Ti3P2", "space_group": "Pnma", "share_of_atoms": 0.156, "formation_energy_eV_per_atom": -1.274, "structure_is_by_analogy": true}], "energy_above_that_mixture_meV_per_atom": 59}, "structure": {"cell": {"a": 5.098, "b": 12.673, "c": 7.303}, "sites": [["Ti", "2a", 0, 0, 0], ["Ti", "8f", 0.2494, 0.1668, 0.2482], ["Nb", "2b", 0.5, 0, 0.4925], ["Nb", "4d", 0, 0.1276, 0.6205], ["Nb", "4e", 0.5, 0.1274, 0.8764], ["P", "2a", 0, 0, 0.3539], ["P", "2b", 0.5, 0, 0.1392], ["P", "4d", 0, 0.1935, 0.9448], ["P", "4e", 0.5, 0.1962, 0.552]], "relaxed_in": "r²SCAN", "before_relaxation": {"source": "a calculated one from the Alexandria database", "space_group": "Amm2", "cell": {"a": 5.122, "b": 12.707, "c": 7.318}, "sites": [["Ti", "2a", 0, 0, 0], ["Ti", "8f", 0.2491, 0.1668, 0.2484], ["Nb", "2b", 0.5, 0, 0.4943], ["Nb", "4d", 0, 0.1274, 0.6208], ["Nb", "4e", 0.5, 0.1267, 0.8765], ["P", "2a", 0, 0, 0.3532], ["P", "2b", 0.5, 0, 0.1411], ["P", "4d", 0, 0.1937, 0.9454], ["P", "4e", 0.5, 0.1967, 0.5518]]}}, "notes_on_the_results": {"notes": ["Through its 5 P, Ti1 shares faces with 4 Ti, edges with 6 Nb, and corners with 10 Ti (Ti–P–Ti 125 to 139°) and 6 Nb. Through its 6 P, Ti2 shares faces with 3 Ti and 5 Nb, edges with 3 Ti, and corners with 8 Ti (Ti–P–Ti 125 to 145°) and 10 Nb. Through their 5 P, Nb1 and Nb3 each share faces with 4 Ti, edges with 2 Ti and 4 Nb, and corners with 8 Ti and 8 Nb (Nb–P–Nb 80 to 140°). Through its 5 P, Nb2 shares faces with 4 Ti, edges with 6 Nb, and corners with 11 Ti and 5 Nb (Nb–P–Nb 79 to 139°).", "No lower state came from starting with parallel or opposed spins."]}, "run_times": {"relaxation_and_ground_state": ["The learned potential PET-MAD, first guess at the structure, which DFT may not use (16 atoms): 12 s on 4 vCPUs (AMD EPYC).", "r²SCAN single point, 7 runs (16 atoms): from 19 s (175 k-points, light settings) to 29 s (48 k-points, spin-polarised) on 4 vCPUs (AMD EPYC), summing to 2.5 min.", "r²SCAN single point, 9 runs: from 13 s (16 atoms, 175 k-points, spin-polarised, light settings) to 90 s (32 atoms, 126 k-points, spin-polarised, light settings) on 16 vCPUs (AMD EPYC), summing to 6.4 min.", "r²SCAN relaxation (16 atoms, 150 k-points, 5 steps): 13 s on 16 vCPUs (AMD EPYC).", "r²SCAN single point with band energies (16 atoms, 192 k-points, bands at 168 k-points): 21 s on 16 vCPUs (AMD EPYC).", "Together these used 2.0 vCPU-hours."]}}